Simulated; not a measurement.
{"formula": "Ru2ZrGa", "space_group": "Fm-3m", "property": "plasma frequency and Fermi velocity", "method": {"name": "r²SCAN", "program": "The DFT code and BoltzTraP2 26.3.1", "known_error": "In our tests on 28 metals, its plasma frequencies missed the measured ones by 13% in the median and were mostly too high, most of all in the magnets Fe and FeSn, at 1.7 and 2.6 times the measured."}, "notes": ["BoltzTraP2 interpolated the bands from 120 irreducible k-points. The sums over the Fermi surface are at 300 K, without spin–orbit coupling. The plasma frequency is Drude's, unscreened. All electrons are taken to have one mean free path λ, which isn't calculated. Correlations that make electrons heavier are left out."], "values": {"plasma_frequency_eV": 4.69, "rms_fermi_velocity_1e5_m_per_s": 3.78, "resistivity_times_mean_free_path_1e-16_ohm_m2": 9.08}, "structure": {"cell": {"a": 6.26}, "sites": [["Ru", "8c", 0.25, 0.25, 0.25], ["Zr", "4a", 0, 0, 0], ["Ga", "4b", 0.5, 0.5, 0.5]], "relaxed_in": "r²SCAN", "starting_structure": "a calculated one from the Materials Project"}, "ground_state": {"method": "r²SCAN", "program": "dft", "energy_above_hull_meV_per_atom": 5, "magnetic_order": "none"}, "notes_on_the_results": {"notes": ["On their own k-mesh, these sums have 0.90 states per eV and atom at the Fermi level."]}, "run_times": {"this_property": ["r²SCAN single point with band energies, 3 runs (4 atoms, 9×9×9 k-mesh): from 7 s (bands at 56 k-points) to 9 s (bands at 320 k-points) on 4 vCPUs (AMD EPYC), summing to 24 s.", "BoltzTraP2, band interpolation and Boltzmann transport, 2 runs (4 atoms, 3 bands): 4 s (56 irreducible k-points) and 4 s (120 irreducible k-points) on 4 vCPUs (AMD EPYC).", "Together these used 2.1 vCPU-minutes."]}}